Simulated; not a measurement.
{"property": "formation energy and charge levels of a defect in a 2D semiconductor or insulator", "host": "monolayer HfSe₂ (1T)", "formula": "HfSe2", "defect": "an interstitial of H inside the layer", "symbol": "H_i", "series": ["Interstitials in monolayer HfSe₂, with what is put in changing", "Monolayers with H as an interstitial, with the host changing"], "method": "Plane-wave PAW DFT in our DFT code, on a free-standing monolayer that repeats only in its plane, with no symmetry and no vibrations. r²SCAN+rVV10 made 81 rough relaxations in a cell of 36 sites at one k-point, from different sites, remade bonds, random moves and net spins, and from the lowest neutral shapes among 120 relaxations in the learned potential PET-MAD and in another. r²SCAN+rVV10 relaxed the lowest few at each charge in the main cell of 108 sites at Γ, and HSE06, which has no dispersion here, relaxed the lowest few of those, and each charge's shape at the next. r²SCAN+rVV10 also tried HSE06's lowest. rev-vdW-DF2 relaxed only r²SCAN+rVV10's lowest, or failing that HSE06's. Each of these three functionals has its own lattice, which is held. Forces were brought under 0.025 eV/Å. The charges from −2 to +2 were tried. The screened hybrid is a single point on HSE06's structure. It is r²SCAN with a share of exact exchange that follows the sheet's calculated screening, from 8% at short range to 100% at long range. Spin–orbit coupling is only in the values that name it, which are single points with any moment along the normal. Each listed charge's lowest state in the main cell was tested by our DFT code's search for lower electronic states. A charged cell is corrected to a lone defect by our own form of the dielectric-slab correction (after Komsa and others, Phys. Rev. X 4, 031044), with r²SCAN+rVV10's static polarisabilities and the far atoms' potentials.", "lab_check_and_known_error": "This kind missed its lab check for levels, sites and ionisation energies, and passed it for the type of doping. The levels were measured by tunnelling in Mo and W dichalcogenides on substrates, while these sheets are free, and are themselves uncertain by 0.1 to 0.35 eV. With spin–orbit shifts added, HSE06's one-electron levels missed 21 measured depths by 0.30 eV on average (14% of the gap, against a mark of 10%), mostly by being shallower, and ordered 87% of clearly different pairs rightly. Its charge transition levels missed 12 by 0.29 eV (15%), the screened hybrid's by 0.27 (14%), and both ordered only 55% rightly. HSE06 had the measured type of doping in 24 of 26 cases, and the site, shape or spin in 10 of 14, some of them measured on thicker crystals, and two hosts' ionisation energies missed by 3% on average. Before doubtful measurements were set aside those were 25 of 29, 10 of 15 and, for three hosts, 6%. No formation energy was checked against a measurement. In r²SCAN+rVV10, and mostly in Mo and W dichalcogenides, a cell about twice as large moved formation energies and levels by 0.02 eV on average (under 1% of the mean energy or gap), though a shallow carrier's can move by 0.2. In that functional VASP repeated 49 formation energies to 0.02 eV on average (0.7% of their mean size), and 99 levels to under 0.01 eV (0.3% of the gap). In 59 cases from across this kind, a search with three times the starts found an HSE06 state that was over 0.1 eV lower (4% of a typical gap) at 10 of 195 charges, by up to 0.85 eV, though at none in a Mo or W dichalcogenide.", "definitions": "A defect counts as named while its guests stay near their sites and no other atom leaves its own by most of a bond. Other defects of the same atoms, such as swaps, weren't searched in full. Charge transition levels are thermodynamic, between the lowest shapes and spins found at each charge, and include the weakly screened energy of charging a sheet in vacuum. Of the band gaps, only the screened hybrid's and G₀W₀'s have that energy too, so a level just beyond another method's edge (a negative depth) can be inside a free sheet's gap. The screened hybrid's depths can be a few tenths of an eV too large, as its gap is mostly wider than G₀W₀'s and lacks spin–orbit coupling. A substrate or a dielectric would narrow the gap, and make donors and acceptors shallower. A carrier spreads over the cell if its mean weight on the outer half of the atoms is over 60% of that on all. A charge that is only such a carrier isn't counted, and a method that doesn't hold a charge has no value for its levels. A defect that is positive at mid-gap acts as a donor, and one that is negative as an acceptor, while a neutral one may still be a deep trap. There two charges are given where a level lies within 0.1 eV, and a neutral defect's spread carrier counts as given up. The screening length is 2π times the in-plane polarisability. One-electron levels are Kohn–Sham eigenvalues above that method's valence band, aligned by the far atoms with no charge correction. They're among the ten bands on either side of the last filled one, less those that spread over the cell. Without spin or spin–orbit coupling each holds two electrons. HSE06's solid reservoirs have r²SCAN+rVV10's cells, which are scaled to its own minimum unless they hold layers, chains or molecules. In a limit that is rich in one of the host's elements, the monolayer sets the other's, and no further compound is considered. A method in which the monolayer is unstable against its elements has no such limits. Heights count from the bent sheet, and nearest atoms are in Å from the defect's middle, with z along the normal. Moments are Hirshfeld's. A small v is a vacancy.", "notes": ["In HSE06 and r²SCAN+rVV10 neutral H_i is metastable, since the same atoms are lower as another defect, which is described at the end. No barrier between them was calculated, and no other neutral value is of that form.", "At the charge +2, r²SCAN+rVV10 didn't hold a further hole at the defect.", "At the charge +1, HSE06 didn't hold a further hole at the defect, though a run held it with the same atoms as another defect.", "At the charge -2, r²SCAN+rVV10 didn't hold a further electron at the defect."], "host_values": {"lattice_constants_Å": {"HSE06": [3.771], "r²SCAN+rVV10": [3.755], "rev-vdW-DF2": [3.75]}, "bonds_in_HSE06_Å": {"Hf–Se": [2.68]}, "band_gap_eV": {"HSE06": 1.36, "screened hybrid": 2.06, "r²SCAN+rVV10": 0.95, "rev-vdW-DF2": 0.57, "r²SCAN+rVV10 with spin–orbit coupling": 0.78, "G₀W₀ from r²SCAN, on HSE06's structure": 2.03}, "valence_band_from_the_vacuum_eV": {"HSE06": -6.14, "screened hybrid": -6.49, "r²SCAN+rVV10": -5.9, "rev-vdW-DF2": -5.69, "r²SCAN+rVV10 with spin–orbit coupling": -5.71}, "static_screening_length_in_r²SCAN+rVV10_Å": 133.8, "formation_energy_eV_per_formula_unit": {"HSE06": -4.65, "r²SCAN+rVV10": -4.4, "rev-vdW-DF2": -3.82}}, "formation_energy_when_neutral_eV": {"caution": "Some of these results are doubtful; see the notes after them.", "from H₂ gas": {"HSE06": 1.7, "r²SCAN+rVV10": 1.45, "rev-vdW-DF2": 1.06}, "notes_on_the_results": {"caution": ["A carrier spreads over the cell, so this value depends on the cell's size. In r²SCAN+rVV10 it moves by +0.30 eV from Γ to the zone's boundary. At the charge 0 the same atoms were 0.4 eV lower as another defect, in HSE06, which isn't counted."]}}, "energy_released_as_the_free_neutral_atom_joins_the_sheet_eV": {"HSE06": 0.56, "r²SCAN+rVV10": 0.88, "rev-vdW-DF2": 1.37}, "charge_with_the_Fermi_level_at_mid_gap": {"HSE06": "-1", "screened hybrid": "-1", "rev-vdW-DF2": "-1"}, "charges_stable_within_the_gap": {"HSE06": [0, -1], "screened hybrid": [0, -1]}, "charge_transition_levels": [{"transition": "(0/-1)", "caution": "Some of these results are doubtful; see the notes after them.", "from_the_vacuum_eV": {"HSE06": -5.94, "screened hybrid": -5.96, "r²SCAN+rVV10": -5.73, "rev-vdW-DF2": -5.52, "r²SCAN+rVV10 with spin–orbit coupling": -5.55}, "above_the_valence_band_eV": {"HSE06": 0.2, "screened hybrid": 0.53, "r²SCAN+rVV10": 0.17, "rev-vdW-DF2": 0.17, "r²SCAN+rVV10 with spin–orbit coupling": 0.16}, "below_the_conduction_band_eV": {"HSE06": 1.16, "screened hybrid": 1.53, "r²SCAN+rVV10": 0.78, "rev-vdW-DF2": 0.4, "r²SCAN+rVV10 with spin–orbit coupling": 0.62}, "notes_on_the_results": {"caution": ["A carrier spreads over the cell, so this is a shallow, band-like level whose depth is mostly set by the cell's size, above all in the screened hybrid. In r²SCAN+rVV10 it moves by -0.22 eV from Γ to the zone's boundary. At the charge 0 the same atoms were 0.4 eV lower as another defect, in HSE06, which isn't counted."]}}], "agreement_of_the_methods": "HSE06, r²SCAN+rVV10 and rev-vdW-DF2 agree on the sign of the formation energy from the elements, and span 0.64 eV, or 38% of the largest. HSE06, screened hybrid and rev-vdW-DF2 agree on its charge at mid-gap. From the vacuum, the 4 functionals' (0/-1) levels span 0.44 eV, or 32% of HSE06's gap.", "states": [{"charge": 0, "method": "HSE06", "net_spin_μB": 1, "structure": "One H lies 0.72 Å from the sheet's middle plane, in line with a site of Se on the sheet's far side along the normal, with 3 Hf at 2.06 Å. Of the host's atoms, these have drawn together: Hf–Hf from 3.77 to 3.41 Å (×3).", "Bader_charges_e": ["H -0.53"], "holes_spread_over_the_cell": 1, "one_electron_levels_in_the_gap_eV": {"HSE06": [], "r²SCAN+rVV10 with spin–orbit coupling": []}, "nearest_atoms": ["H 0.00 0.00 -0.81", "Hf 1.70 0.98 -0.21", "Hf -1.70 0.98 -0.20", "Hf 0.00 -1.97 -0.20", "Se 0.00 0.00 1.67", "Se -2.04 -1.18 -1.74", "Se 2.04 -1.19 -1.74", "Se 0.00 2.36 -1.74"], "next_states_found": [{"higher_by_eV": {"HSE06": 0.14}, "net_spin_μB": 1, "structure": "One H lies 0.54 Å from the sheet's middle plane, in line with a site of Se on the sheet's far side along the normal, with 3 Hf at 2.17 Å."}]}, {"charge": -1, "method": "HSE06", "net_spin_μB": 0, "structure": "One H lies 0.71 Å from the sheet's middle plane, in line with a site of Se on the sheet's far side along the normal, with 3 Hf at 2.06 Å. Of the host's atoms, these have drawn together: Hf–Hf from 3.77 to 3.41 Å (×3).", "Bader_charges_e": ["H -0.53"], "one_electron_levels_in_the_gap_eV": {"HSE06": [], "r²SCAN+rVV10 with spin–orbit coupling": []}, "charge_correction_eV": 0.43, "nearest_atoms": ["H 0.00 0.00 -0.79", "Hf -1.70 0.98 -0.19", "Hf 1.70 0.98 -0.18", "Hf 0.00 -1.97 -0.19", "Se 0.00 0.00 1.69", "Se 2.04 -1.18 -1.73", "Se 0.00 2.35 -1.73", "Se -2.04 -1.18 -1.73"]}], "lowest_neutral_shapes_of_the_search": [{"method": "r²SCAN+rVV10, roughly, in the small cell", "above_the_lowest_eV": 0.0, "net_spin_μB": 1, "structure": "One H lies 0.93 Å from the sheet's middle plane, bridging two atoms, with 2 Hf at 2.08 Å."}, {"method": "r²SCAN+rVV10, roughly, in the small cell", "above_the_lowest_eV": 0.01, "net_spin_μB": 1, "structure": "One H lies 0.66 Å from the sheet's middle plane, in line with a site of Se on the sheet's far side along the normal, with 3 Hf at 2.14 (×2) and 2.24 Å."}], "the_same_neutral_atoms_as_another_defect": {"lower_by_eV": {"HSE06": 0.43, "r²SCAN+rVV10": 0.27}, "method": "HSE06", "net_spin_μB": 1, "structure": "One H lies 1.33 Å beyond the sheet's outer plane of atoms, in line with a site of Se along the normal, with 1 Se at 1.46 Å."}, "run_times": ["r²SCAN+rVV10 single point in our DFT code (36 atoms): 17 s on 4 vCPUs (AMD EPYC).", "r²SCAN+rVV10 rough relaxations of the search, up to eight in turn, in our DFT code, 16 runs (37 atoms): 101 to 1,175 s each on 4 vCPUs (AMD EPYC 9755).", "relaxations with a learned potential, and not DFT (37 atoms): 3 s on one shared H100.", "relaxations with the learned potential PET-MAD, and not DFT (37 atoms): 132 s on 16 vCPUs (AMD EPYC).", "r²SCAN+rVV10 single point in our DFT code, 4 runs (108 to 109 atoms): 94 to 365 s each on 16 vCPUs (AMD EPYC, AMD EPYC 9755).", "r²SCAN+rVV10 relaxation in our DFT code, 9 runs (109 atoms): 237 to 508 s each on 16 vCPUs (AMD EPYC 9755, Intel Xeon 6975P-C).", "r²SCAN+rVV10 relaxation in our DFT code, in which at least one calculation stopped for want of memory, 2 runs (109 atoms): 437 to 1,762 s each on 16 vCPUs (AMD EPYC 9755).", "r²SCAN+rVV10 relaxation in our DFT code, 2 runs (109 atoms): 19 to 41 s each on one H100.", "HSE06 single point in our DFT code (108 atoms): 19 s on one H100.", "HSE06 relaxation in our DFT code, 10 runs (109 atoms): 18 to 71 s each on one H100.", "r²SCAN+rVV10 search for a lower electronic state in our DFT code, 3 runs (109 atoms): 641 to 863 s each on 16 vCPUs (AMD EPYC 9755, Intel Xeon 6975P-C).", "HSE06 search for a lower electronic state in our DFT code, 3 runs (109 atoms): 64 to 137 s each on one H100.", "screened hybrid single point in our DFT code (108 atoms): 45 s on one H200.", "screened hybrid single point with a search for a lower electronic state in our DFT code, 2 runs (109 atoms): 98 to 295 s each on one H100.", "rev-vdW-DF2 single point in our DFT code (108 atoms): 130 s on 16 vCPUs (AMD EPYC).", "rev-vdW-DF2 relaxation with a search for a lower electronic state in our DFT code, 2 runs (109 atoms): 185 to 629 s each on 16 vCPUs (AMD EPYC 9755, Intel Xeon 6975P-C).", "r²SCAN+rVV10 spin–orbit single point in our DFT code (108 atoms): 25 s on one H200.", "r²SCAN+rVV10 spin–orbit single point with a search for a lower electronic state in our DFT code, 2 runs (109 atoms): 33 to 80 s each on one H100."]}